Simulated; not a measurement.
{"formula": "Zr6In5Sn", "space_group": "Immm", "property": "relaxed structure and formation energy", "method": {"name": "r²SCAN", "program": "dft", "known_error": "On alloys and other crystals with few anions or none in our tests, it missed measured formation enthalpies by 0.05 eV per atom and volumes by 1.5% on average. Its competing phases and elements may have used any of our builds. Put on one zero, their energies agreed within 0.13 meV per atom in nine of ten, but about one magnetic run in fifty ended in another state."}, "notes": ["A learned potential took the relaxation's first steps, and DFT finished it. No distortion of lower symmetry was looked for, except any that an order of spins or orbitals brings, so the crystal may be unstable against one.", "The values with spin–orbit coupling rest on a further run, with no atom moved. All the others leave it out.", "The hull is built from a list of measured and predicted phases of these elements, in the same method. Most of those were relaxed by a learned potential and then loosely by DFT, which in a few left the potential's cell as it was.", "In our tests the cohesive energies of 22 transition metals missed by 0.4 eV per atom on average, and a compound carries its elements' errors in proportion.", "The states at the Fermi level are averaged over about 0.1 eV.", "A label such as Zr1 counts that element's sites, in the structure's order.", "Our list of phases has no other structure of this formula, so none was compared.", "r²SCAN puts grey tin, the reference for Sn, about 0.1 eV per atom too far below white tin, the metal (against the real difference in Mehl et al., arXiv:2010.07168). So a metal's formation energy can be about 0.1 eV too high for each Sn atom, as our fit to measured intermetallics also finds, with a wide scatter. That changes its energy above the hull only where elemental Sn is a competing phase."], "values": {"formation_energy_eV_per_atom": -0.443, "energy_above_hull_meV_per_atom": 32, "cohesive_energy_eV_per_atom": 4.56, "band_gap_eV": 0.0, "states_at_fermi_level_per_eV_per_atom": 0.5, "unenhanced_sommerfeld_coefficient_mJ_per_K2_per_mol_of_atoms": 1.19, "density_g_per_cm3": 7.8, "volume_Å3_per_atom": 21.99, "magnetic_order": "none", "formation_energy_with_spin_orbit_eV_per_atom": -0.447, "band_gap_with_spin_orbit_eV": 0.0, "states_at_fermi_level_with_spin_orbit_per_eV_per_atom": 0.51, "dimensions_of_bonding": 3, "is_polar": false, "nearest_neighbours_Å": {"Zr–Sn": 3.09, "Zr–In": 3.1, "In–In": 3.12}, "neighbours": {"Zr1": "2 Sn at 3.09 Å, 4 Zr at 3.15 Å and 6 In (2 at 3.15, 2 at 3.16 and 2 at 3.19 Å) [cuboctahedron]", "Zr2": "7 In (1 at 3.10, 2 at 3.12 and 4 at 3.16 Å), 1 Sn at 3.12 Å and 4 Zr (2 at 3.15 and 2 at 3.16 Å) [cuboctahedron]", "In1": "4 In at 3.12 Å and 8 Zr (4 at 3.16 and 4 at 3.19 Å) [cuboctahedron]", "In2": "4 In at 3.12 Å and 8 Zr (2 at 3.15 and 6 at 3.16 Å) [cuboctahedron]", "In3": "8 Zr (2 at 3.10, 4 at 3.12 and 2 at 3.16 Å), 2 In at 3.12 Å and 2 Sn at 3.22 Å [cuboctahedron]", "Sn": "8 Zr (4 at 3.09 and 4 at 3.12 Å) and 4 In at 3.22 Å [cuboctahedron]"}, "lowest_mixture_of_other_formulas": [{"formula": "ZrIn", "space_group": "P4/mmm", "share_of_atoms": 0.611, "formation_energy_eV_per_atom": -0.434, "structure_is_from": "the Materials Project"}, {"formula": "Zr5InSn3", "space_group": "P6_3/mcm", "share_of_atoms": 0.25, "formation_energy_eV_per_atom": -0.605, "structure_is_by_analogy": true}, {"formula": "Zr2In3", "space_group": "P4/m", "share_of_atoms": 0.139, "formation_energy_eV_per_atom": -0.42, "structure_is_from": "Alexandria"}], "energy_above_that_mixture_meV_per_atom": 32}, "structure": {"cell": {"a": 4.457, "b": 8.848, "c": 13.383}, "sites": [["Zr", "4g", 0, 0.2574, 0], ["Zr", "8l", 0, 0.2464, 0.3337], ["In", "2b", 0, 0.5, 0.5], ["In", "4i", 0, 0, 0.163], ["In", "4j", 0.5, 0, 0.3266], ["Sn", "2c", 0.5, 0.5, 0]], "relaxed_in": "r²SCAN", "before_relaxation": {"source": "a calculated one from the Alexandria database", "space_group": "Immm", "cell": {"a": 4.483, "b": 8.874, "c": 13.387}, "sites": [["Zr", "4g", 0, 0.2574, 0], ["Zr", "8l", 0, 0.2462, 0.3337], ["In", "2b", 0, 0.5, 0.5], ["In", "4i", 0, 0, 0.163], ["In", "4j", 0.5, 0, 0.3269], ["Sn", "2c", 0.5, 0.5, 0]]}}, "notes_on_the_results": {"notes": ["The formation energy is relative to ω-Zr (lower in r²SCAN than its usual form), tetragonal In and grey Sn.", "No lower state came from starting with parallel or opposed spins."]}, "run_times": {"relaxation_and_ground_state": ["The learned potential PET-MAD, first guess at the structure, which DFT may not use (12 atoms): 12 s on 4 vCPUs (AMD EPYC).", "r²SCAN single point, 10 runs (12 atoms): from 13 s (135 k-points, light settings) to 36 s (135 k-points, spin-polarised, light settings) on 4 vCPUs (AMD EPYC), summing to 3.9 min.", "r²SCAN single point, 2 runs (24 atoms, 72 k-points, spin-polarised, light settings): 11 to 16 s each on 16 vCPUs (AMD EPYC).", "r²SCAN relaxation (12 atoms, 144 k-points, 5 steps): 8 s on 16 vCPUs (AMD EPYC).", "r²SCAN single point with band energies (12 atoms, 189 k-points, bands at 135 k-points): 17 s on 16 vCPUs (AMD EPYC).", "r²SCAN single point with density of states (12 atoms, 128 k-points, 1,024-point k-mesh for the density of states): 13 s on 16 vCPUs (AMD EPYC).", "r²SCAN+SOC single point with density of states (12 atoms, 128 k-points, 1,024-point k-mesh for the density of states): 71 s on 16 vCPUs (AMD EPYC).", "Together these used 53 vCPU-minutes."]}}